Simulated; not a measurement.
{"series": "4.17 guests per nm² at the asymmetric 52.2° boundary (3 -4 0)/(2 -11 10) (Σ75) of Cu (fcc)", "what_changes": "the guest", "about": "These values are gathered from the members' own records, and the series may have further members that aren't given here. A pair of members is compared in the methods that have both. The methods disagree on it if two put it in opposite orders, each by more than any stated margin, and it's otherwise too close to tell if one is within that margin. Signs are counted likewise. A percentage is null where the mean size is within the margin. Agreement between methods doesn't show that they're right.", "quantities": [{"quantity": "the added specific resistance at 300 K, in fΩ m²", "methods_and_checks": ["Plane-wave DFT, of one flat boundary in a small repeat, which r²SCAN relaxed from learned potentials' proposals. Clean, it has about 0.2 fΩ m² in r²SCAN. A resistance is from the Landauer transmission, and leaves out the perfect crystals' ballistic one. We found no usable measurement of what a known amount of an impurity adds to a boundary's resistance. On elemental metals' clean boundaries this method missed its lab check, as in earlier studies, since real polycrystals resisted up to several times as much. These energies haven't been compared with measurements."], "members": [{"member": "C", "note": "The host has changed its form, which the added resistance includes. With the guests taken out again, r²SCAN relaxes it to 0.14 eV a repeat above the clean form, where it has 0.197 fΩ m² against the clean form's 0.196. Fewer than two of the independent searches ended on a form that r²SCAN puts within 0.03 J/m² of this one, so a lower one may well exist. ", "r²SCAN": 0.275, "PBEsol": 0.27, "LAK": 0.277}, {"member": "Cl", "note": "The host has changed its form, which the added resistance includes. With the guests taken out again, r²SCAN relaxes it to 0.35 eV a repeat above the clean form, where it has 0.181 fΩ m² against the clean form's 0.196. ", "r²SCAN": 0.608, "PBEsol": 0.571, "LAK": 0.63}, {"member": "F", "note": "The host has changed its form, which the added resistance includes. With the guests taken out again, r²SCAN relaxes it to 0.39 eV a repeat above the clean form, where it has 0.186 fΩ m² against the clean form's 0.196. ", "r²SCAN": 0.338, "PBEsol": 0.321, "LAK": 0.345}, {"member": "H", "note": "The host has changed its form, which the added resistance includes. With the guests taken out again, r²SCAN relaxes it to 0.14 eV a repeat above the clean form, where it has 0.19 fΩ m² against the clean form's 0.196. Atoms in the middle between the two boundaries lie up to 0.2 Å from the crystal's sites, so the junction is strained where it meets the perfect crystals, and a longer cell may give other values. In r²SCAN, PBEsol and LAK: a crystal's potential in the slab strays from its bulk's by over 0.15 eV somewhere, so the slab may be too short.", "r²SCAN": 0.068, "PBEsol": 0.059, "LAK": 0.073}, {"member": "N", "note": "The host has changed its form, which the added resistance includes. With the guests taken out again, r²SCAN relaxes it to 0.19 eV a repeat above the clean form, where it has 0.193 fΩ m² against the clean form's 0.196. ", "r²SCAN": 0.512, "PBEsol": 0.492, "LAK": 0.528}, {"member": "O", "note": "The host has changed its form, which the added resistance includes. With the guests taken out again, r²SCAN relaxes it to 0.15 eV a repeat above the clean form, where it has 0.183 fΩ m² against the clean form's 0.196. ", "r²SCAN": 0.484, "PBEsol": 0.462, "LAK": 0.496}, {"member": "S", "note": "The host has changed its form, which the added resistance includes. With the guests taken out again, r²SCAN relaxes it to 0.13 eV a repeat above the clean form, where it has 0.173 fΩ m² against the clean form's 0.196. Fewer than two of the independent searches ended on a form that r²SCAN puts within 0.03 J/m² of this one, so a lower one may well exist. ", "r²SCAN": 0.456, "PBEsol": 0.418, "LAK": 0.485}], "agreement": {"margin": 0.003, "all methods": {"on_each_member's_sign": {"agree": 7, "disagree": 0}, "on_each_pair's_order": {"agree": 21, "disagree": 0}}, "PBEsol against r²SCAN": {"on_each_member's_sign": {"agree": 7, "disagree": 0}, "on_each_pair's_order": {"agree": 21, "disagree": 0}, "mean_difference": -0.0211, "mean_absolute_difference_as_percent_of_the_mean_size": 5.4, "mean_absolute_difference_in_changes_between_members_as_percent_of_their_mean_size": 7.1}, "LAK against r²SCAN": {"on_each_member's_sign": {"agree": 7, "disagree": 0}, "on_each_pair's_order": {"agree": 21, "disagree": 0}, "mean_difference": 0.0133, "mean_absolute_difference_as_percent_of_the_mean_size": 3.4, "mean_absolute_difference_in_changes_between_members_as_percent_of_their_mean_size": 5.5}}}, {"quantity": "the segregation energy from the bulk, in eV for each guest, which favours the boundary if negative", "methods_and_checks": ["Plane-wave DFT, of one flat boundary in a small repeat, which r²SCAN relaxed from learned potentials' proposals. Clean, it has about 0.2 fΩ m² in r²SCAN. A resistance is from the Landauer transmission, and leaves out the perfect crystals' ballistic one. We found no usable measurement of what a known amount of an impurity adds to a boundary's resistance. On elemental metals' clean boundaries this method missed its lab check, as in earlier studies, since real polycrystals resisted up to several times as much. These energies haven't been compared with measurements."], "members": [{"member": "C", "note": "The host has changed its form, which the added resistance includes. With the guests taken out again, r²SCAN relaxes it to 0.14 eV a repeat above the clean form, where it has 0.197 fΩ m² against the clean form's 0.196. Fewer than two of the independent searches ended on a form that r²SCAN puts within 0.03 J/m² of this one, so a lower one may well exist. ", "r²SCAN": -1.32, "PBEsol": -1.26, "RPBE": -1.14}, {"member": "Cl", "note": "The host has changed its form, which the added resistance includes. With the guests taken out again, r²SCAN relaxes it to 0.35 eV a repeat above the clean form, where it has 0.181 fΩ m² against the clean form's 0.196. ", "r²SCAN": -2.01, "PBEsol": -1.73, "RPBE": -1.75}, {"member": "F", "note": "The host has changed its form, which the added resistance includes. With the guests taken out again, r²SCAN relaxes it to 0.39 eV a repeat above the clean form, where it has 0.186 fΩ m² against the clean form's 0.196. ", "r²SCAN": -1.5, "PBEsol": -1.43, "RPBE": -1.26}, {"member": "H", "note": "The host has changed its form, which the added resistance includes. With the guests taken out again, r²SCAN relaxes it to 0.14 eV a repeat above the clean form, where it has 0.19 fΩ m² against the clean form's 0.196. Atoms in the middle between the two boundaries lie up to 0.2 Å from the crystal's sites, so the junction is strained where it meets the perfect crystals, and a longer cell may give other values. In r²SCAN, PBEsol and LAK: a crystal's potential in the slab strays from its bulk's by over 0.15 eV somewhere, so the slab may be too short.", "r²SCAN": -0.3, "PBEsol": -0.25, "RPBE": -0.24}, {"member": "N", "note": "The host has changed its form, which the added resistance includes. With the guests taken out again, r²SCAN relaxes it to 0.19 eV a repeat above the clean form, where it has 0.193 fΩ m² against the clean form's 0.196. ", "r²SCAN": -0.8, "PBEsol": -0.77, "RPBE": -0.62}, {"member": "O", "note": "The host has changed its form, which the added resistance includes. With the guests taken out again, r²SCAN relaxes it to 0.15 eV a repeat above the clean form, where it has 0.183 fΩ m² against the clean form's 0.196. ", "r²SCAN": -1.32, "PBEsol": -1.32, "RPBE": -1.13}, {"member": "S", "note": "The host has changed its form, which the added resistance includes. With the guests taken out again, r²SCAN relaxes it to 0.13 eV a repeat above the clean form, where it has 0.173 fΩ m² against the clean form's 0.196. Fewer than two of the independent searches ended on a form that r²SCAN puts within 0.03 J/m² of this one, so a lower one may well exist. ", "r²SCAN": -1.11, "PBEsol": -0.95, "RPBE": -0.93}], "agreement": {"margin": 0.1, "all methods": {"on_each_member's_sign": {"agree": 7, "disagree": 0}, "on_each_pair's_order": {"agree": 20, "disagree": 0, "too_close_to_tell": 1}}, "PBEsol against r²SCAN": {"on_each_member's_sign": {"agree": 7, "disagree": 0}, "on_each_pair's_order": {"agree": 20, "disagree": 0, "too_close_to_tell": 1}, "mean_difference": 0.0929, "mean_absolute_difference_as_percent_of_the_mean_size": 7.8, "mean_absolute_difference_in_changes_between_members_as_percent_of_their_mean_size": 16.6}, "RPBE against r²SCAN": {"on_each_member's_sign": {"agree": 7, "disagree": 0}, "on_each_pair's_order": {"agree": 20, "disagree": 0, "too_close_to_tell": 1}, "mean_difference": 0.184, "mean_absolute_difference_as_percent_of_the_mean_size": 15.4, "mean_absolute_difference_in_changes_between_members_as_percent_of_their_mean_size": 10.8}}}]}